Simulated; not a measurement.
{"formula": "BeGeP2", "space_group": "I-42d", "property": "surface energy and band edges", "of": {"face": "(1 0 1)", "terminations": ["P, with Be at 0.58 Å beneath it as cut", "Be, with P at 0.46 Å beneath it as cut"]}, "method": {"name": "r²SCAN on a slab, with HSE06 for the band edges that are marked so", "program": "dft", "known_error": "We haven't tested such a face's values against measurement."}, "notes": ["The surface stress is rough: in our test on one face of a metal, it went from 0.8 to 1.9 N/m with the mesh and the thickness.", "The cut breaks 10.0 Be–P (2.17 Å) and 3.3 Ge–P (2.33 Å) bonds per nm², for the two new faces together.", "The slab's two sides differ, so its energy and stress are their means, and any pair of numbers is in the order of the terminations.", "The slab is bare and stoichiometric. A learned potential (PET-OMat) chose its cut and starting positions, from which r²SCAN relaxed it, with its middle held. A reconstruction may have been missed.", "The remaining notes are on the crystal's structure and ground state.", "The gap in r²SCAN is typically 20 to 30% too narrow, by our tests."], "caution": "Some of these results are doubtful; see the notes after them.", "structure": {"cell": {"a": 5.185, "c": 10.399}, "sites": [["Be", "4a", 0, 0, 0], ["Ge", "4b", 0, 0, 0.5], ["P", "8d", 0.2245, 0.25, 0.125]], "relaxed_in": "r²SCAN", "starting_structure": "a calculated one from the Materials Project", "slab": {"atoms": 40, "thickness_A": 23.2, "surface_cell": {"a": 5.18, "b": 6.36, "gamma": 114.0}}}, "values": {"mean_surface_energy_J_per_m2": 1.45, "ionisation_energy_eV": null, "electron_affinity_eV": null, "mean_tensile_surface_stress_averaged_over_directions_N_per_m": 1.7, "outer_atoms_move_out_from_slab_middle_A": [{"P": -0.07}, {"Be": -0.69}]}, "ground_state": {"method": "r²SCAN", "program": "dft", "energy_above_hull_meV_per_atom": 0, "magnetic_order": "none"}, "notes_on_the_results": {"notes": ["Once relaxed, the slab seems to have an electric field inside, which tilts its levels from one face to the other. So its levels are unreliable, and aren't given as values.", "The slab has no gap, because its faces have states of their own or charge passes between them. Moments or a larger reconstruction could open a gap and lower the energy.", "Another cut of this face gives 1.28 J/m², as the mean of its two sides.", "Another cut of this face gives 1.31 J/m².", "Another cut of this face, which the learned potential puts about as low or lower, wasn't calculated to the end or failed a check."]}, "run_times": {"this_property": ["The learned potential PET-OMat, first guess at the structure, which DFT may not use (8 atoms): 8 s on 4 vCPUs (AMD EPYC).", "The learned potential PET-OMat, screening and relaxations of candidate slabs, 3 runs (at most 128 atoms): from 69 s (1 face) to 3.4 min (13 faces) on 16 vCPUs, summing to 5.8 min.", "r²SCAN relaxation in a fixed cell, 11 runs (cell with vacuum): from 15 s (24 atoms, 9 k-points, 5 steps) to 1.9 min (40 atoms, 42 k-points, 7 steps) on 16 vCPUs (AMD EPYC), summing to 8.1 min.", "r²SCAN single point, 12 runs: from 8 s (8 atoms, 112 k-points) to 88 s (8 atoms, 1,386 k-points) on 4 vCPUs (AMD EPYC), summing to 5.2 min.", "r²SCAN single point, 24 runs: from 8 s (24 atoms, 16 k-points, cell with vacuum) to 3.5 min (80 atoms, 54 k-points, cell with vacuum) on 16 vCPUs (AMD EPYC), summing to 23 min.", "r²SCAN single point with band energies, 4 runs (cell with vacuum): from 52 s (40 atoms, 25 k-points, bands at 20 k-points) to 1.9 min (80 atoms, 15 k-points, bands at 17 k-points) on 16 vCPUs (AMD EPYC), summing to 5.8 min.", "r²SCAN single point with band energies, 2 runs (8 atoms, bands at 1 k-point): 6 s (75 k-points) and 7 s (147 k-points) on 4 vCPUs (AMD EPYC).", "HSE06 single point with band energies (8 atoms, 147 k-points, bands at 1 k-point): 17 s on 16 vCPUs (AMD EPYC).", "HSE06 single point, 5 runs (cell with vacuum): from 2.4 min (24 atoms, 9 k-points) to 40 min (48 atoms, 8 k-points) on 16 vCPUs (AMD EPYC), summing to 79 min.", "Together these used 33 vCPU-hours.", "These runs were for 7 cuts of its faces together."]}}